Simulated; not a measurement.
{"formula": "AgZnCrF6", "space_group": "P-31c", "property": "magnetic ground state among collinear orders", "method": {"name": "r²SCAN+U (U = 1 eV on Cr)", "program": "dft", "known_error": "On oxides and halides with a U in our tests, it told rightly whether a magnet has a net moment or is an antiferromagnet in 158 of 184, missed measured ordered moments by 0.3 μB on average, and gave an order to 10 of 11 that really have none. Its competing phases and elements may have used one too. Put on one zero, their energies agreed within 0.13 meV per atom in nine of ten, but about one magnetic run in fifty ended in another state."}, "notes": ["The moments are spins alone, and a site's is that within a sphere whose radius is about 0.4 of its atom's shortest bond.", "In our tests on five chlorides and bromides, the gap in r²SCAN with a U was up to 1.5 eV too narrow. We have tested no fluoride, whose gap may be several eV too narrow."], "caution": "Some of these results are doubtful; see the notes after them.", "structure": {"cell": {"a": 5.269, "c": 10.246}, "sites": [["Ag", "2b", 0, 0, 0], ["Zn", "2c", "1/3", "2/3", 0.25], ["Cr", "2d", "2/3", "1/3", 0.25], ["F", "12i", 0.0166, 0.3766, 0.647]], "relaxed_in": "r²SCAN+U (U = 1 eV on Cr)", "starting_structure": "a calculated one from the Alexandria database"}, "values": {"magnetic_order": "ferromagnetic", "kind_of_order_is_decided_in_this_method": false, "net_moment_μB_per_formula_unit": 3.0, "magnetisation_T": 0.28, "site_moments_μB": {"Cr": 2.42}}, "ground_state": {"method": "r²SCAN+U", "program": "dft", "energy_above_hull_meV_per_atom": 23}, "notes_on_the_results": {"notes": ["The lowest orders that were compared lie within 1 meV per magnetic atom of each other, so in this method the crystal would order only below about 10 K, if at all, unless other pairs of spins couple more strongly.", "The magnetic order is undecided, since the lowest states are too close to rank with confidence. One of them has opposed spins and no net moment, and the values are for another.", "This is the lowest state found from seven collinear starts. The gap depends on the order: in r²SCAN+U and on the same k-points, another state, with opposed spins and no net moment, has a gap that is 0.10 eV wider."]}}